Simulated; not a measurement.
{"formula": "MgPtSb", "space_group": "F-43m", "property": "phonon spectrum", "method": {"name": "harmonic phonons by finite displacements in r²SCAN", "program": "The DFT code for the forces and phonopy 4.13 for the interpolation, with our own scripts for the force constants and sums", "known_error": "In our tests on crystals that r²SCAN makes metals without moments, the entropy at 298 K was typically 2% from the measured one and at worst 13% too low (13 crystals), the highest optical frequency at Γ, without any longitudinal shift, typically 4% and at worst 14% (14), and the zone's boundary wasn't tested."}, "notes": ["The force constants are from frozen waves at 6 distinct wavevectors, on a superlattice that is at least 12 Å across.", "The electrons are smeared by 0.15 eV, which weakens any anomaly that comes from the Fermi surface.", "The sums over the modes are given whether or not the crystal survives to each temperature, and leave out anharmonicity, thermal expansion and the electrons' part.", "The k-points can move a metal's low modes far: in our tests a denser mesh raised one by half in one metal, and made a large imaginary one real in another.", "An instability that the Fermi surface causes between the calculated wavevectors could be missed, as could a weak one to a uniform strain.", "The Debye temperature is that of a Debye spectrum with the same mean frequency, and can lie far from the usual one, which rests on the sound waves.", "The dispersion's lines are in the reciprocal axes of the conventional cell, and run from Γ up to the wave that doubles the primitive cell. A point with * is interpolated, which is least sure for the lowest branches, and can make a real mode imaginary.", "The values leave out spin–orbit coupling."], "structure": {"cell": {"a": 6.293}, "sites": [["Mg", "4a", 0, 0, 0], ["Pt", "4c", 0.25, 0.25, 0.25], ["Sb", "4b", 0.5, 0.5, 0.5]], "relaxed_in": "r²SCAN", "starting_structure": "a calculated one from the Materials Project"}, "values": {"has_imaginary_modes": false, "highest_frequency_cm-1": 254, "optical_frequencies_at_gamma_cm-1": [133, 133, 133, 238, 238, 238], "frequencies_at_zone_boundary_cm-1": {"L": [58, 58, 109, 145, 145, 155, 239, 239, 250], "X": [79, 79, 109, 117, 130, 130, 246, 246, 250]}, "dispersion_cm-1": {"(ζ, 0, 0)": {"ζ = 0": [0, 0, 0, 133, 133, 133, 238, 238, 238], "ζ = 1/4*": [30, 30, 52, 133, 133, 138, 238, 240, 240], "ζ = 1/2": [55, 55, 85, 133, 133, 141, 240, 243, 243], "ζ = 3/4*": [72, 72, 102, 129, 132, 132, 245, 245, 247], "ζ = 1": [79, 79, 109, 117, 130, 130, 246, 246, 250]}, "(ζ, ζ, 0)": {"ζ = 0": [0, 0, 0, 133, 133, 133, 238, 238, 238], "ζ = 1/4*": [35, 41, 71, 133, 137, 138, 238, 240, 242], "ζ = 1/2": [59, 71, 97, 127, 140, 149, 238, 245, 247], "ζ = 3/4*": [75, 87, 94, 122, 136, 145, 243, 246, 252], "ζ = 1": [79, 79, 109, 117, 130, 130, 246, 246, 250]}, "(ζ, ζ, ζ)": {"ζ = 0": [0, 0, 0, 133, 133, 133, 238, 238, 238], "ζ = 1/8*": [23, 23, 48, 135, 135, 135, 238, 238, 240], "ζ = 1/4*": [41, 41, 85, 138, 138, 139, 239, 239, 243], "ζ = 3/8*": [53, 53, 104, 142, 142, 149, 239, 239, 248], "ζ = 1/2": [58, 58, 109, 145, 145, 155, 239, 239, 250]}}, "density_of_states": {"bin_width_cm-1": 20, "percent_of_modes": [0, 1, 6, 13, 9, 3, 21, 12, 0, 0, 0, 7, 27]}, "mean_frequency_cm-1": 152, "mean_frequency_by_element_cm-1": {"Mg": 234, "Pt": 91, "Sb": 131}, "debye_temperature_of_the_mean_frequency_K": 292, "widest_gap_cm-1": 82, "branch_groups": [{"branches": 3, "range_cm-1": [0, 109], "kinetic_energy_percent": {"Pt": 82, "Sb": 15}}, {"branches": 3, "range_cm-1": [117, 155], "kinetic_energy_percent": {"Sb": 81, "Pt": 15}}, {"branches": 3, "range_cm-1": [237, 254], "kinetic_energy_percent": {"Mg": 93}}], "zero_point_energy_meV_per_atom": 28.3, "vibrational_free_energy_meV_per_atom": {"50 K": 28, "100 K": 23, "200 K": 1, "298 K": -32, "600 K": -175, "1000 K": -425}, "vibrational_entropy_J_per_K_mol_atoms": {"50 K": 4.6, "100 K": 13.5, "200 K": 27.3, "298 K": 36.5, "600 K": 53.4, "1000 K": 66.1}, "isochoric_heat_capacity_J_per_K_mol_atoms": {"50 K": 8.7, "100 K": 16.8, "200 K": 22.2, "298 K": 23.7, "600 K": 24.6, "1000 K": 24.8}, "isochoric_specific_heat_at_298_K_J_per_g_K": 0.208, "mean_on_site_force_constant_N_per_m": {"Mg": 80, "Pt": 112, "Sb": 133}, "rms_displacement_along_one_axis_at_298_K_Å": {"Mg": 0.094, "Pt": 0.085, "Sb": 0.076}, "rms_displacement_along_one_axis_at_0_K_Å": {"Mg": 0.057, "Pt": 0.033, "Sb": 0.035}}, "ground_state": {"method": "r²SCAN", "program": "dft", "energy_above_hull_meV_per_atom": 0, "magnetic_order": "none"}, "notes_on_the_results": {"notes": ["The zone's boundary is listed only where a wave doubles the cell. The softest mode there has 77% of its kinetic energy on Pt and 20% on Sb, and moves the atoms mostly across the wavevector. Pt moves furthest."]}, "run_times": {"this_property": ["r²SCAN single point (3 atoms, 3,456 k-points): 8 s on 4 vCPUs (AMD EPYC).", "r²SCAN single point, 14 runs: from 21 s (3 atoms, 3,456 k-points) to 70 s (12 atoms, 864 k-points) on 16 vCPUs (AMD EPYC), summing to 11 min.", "phonopy, phonon spectrum and thermal properties from given force constants (3 atoms): 2 s on 4 vCPUs (AMD EPYC).", "phonopy, phonon density of states from given force constants (3 atoms): 2 s on 4 vCPUs (AMD EPYC).", "phonopy, phonon dispersion from given force constants (3 atoms): 2 s on 4 vCPUs (AMD EPYC).", "Together these used 3.0 vCPU-hours."]}}